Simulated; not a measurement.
{"formula": "CaCoRu2B2", "space_group": "Cmmm", "property": "magnetic ground state among collinear orders", "method": {"name": "r²SCAN", "program": "dft", "known_error": "On metals of V to Ni other than oxides and halides in our tests, it told rightly whether a magnet has a net moment or is an antiferromagnet in 82 of 96, made strong magnets' net moments 14% too large on average, and gave moments to 13 of 22 that have no magnetic order. Its competing phases and elements may have used any of our builds. Put on one zero, their energies agreed within 0.13 meV per atom in nine of ten, but about one magnetic run in fifty ended in another state."}, "notes": ["The moments are spins alone, and a site's is that within a sphere whose radius is about 0.4 of its atom's shortest bond.", "r²SCAN puts the magnetic metals Cr, Fe and Co too low in energy beside many of their compounds, so one that has been made can seem unstable, most of all where that element is among its competing phases.", "Plain r²SCAN's moments in the antiferromagnetic metals that we tested were about right where the measured ones are large, but 1 to 2 μB too high where those are about 2 μB or less. Plain r²SCAN also gives moments, small or large, to many metals that have no magnetic order."], "caution": "Some of these results are doubtful; see the notes after them.", "values": {"magnetic_order": "antiferromagnetic", "kind_of_order_is_decided_in_this_method": true, "net_moment_μB_per_formula_unit": 0.0, "site_moments_μB": {"Co": [1.6, -1.6]}, "list_of_orders": [{"order": "the ground state's order (spins opposed in none of the Co–Co pairs at 2.97 Å and all at 5.27 Å)", "energy_meV_per_magnetic_atom": -2.7}, {"order": "parallel spins (1.3 μB on Co)", "energy_meV_per_magnetic_atom": 0}, {"order": "spins opposed in none of the Co–Co pairs at 2.97 Å and half at 5.27 Å", "energy_meV_per_magnetic_atom": 10.4}, {"order": "spins opposed in half of the Co–Co pairs at 2.97 Å and none at 5.27 Å", "energy_meV_per_magnetic_atom": 11.9}, {"order": "spins opposed in all of the Co–Co pairs at 2.97 Å and none at 5.27 Å", "energy_meV_per_magnetic_atom": 18.0}]}, "structure": {"cell": {"a": 5.712, "b": 8.91, "c": 2.968}, "sites": [["Ca", "2a", 0, 0, 0], ["Co", "2c", 0.5, 0, 0.5], ["Ru", "4f", 0.25, 0.25, 0.5], ["B", "4i", 0, 0.3235, 0]], "relaxed_in": "r²SCAN", "starting_structure": "a calculated one, made by putting other elements into a structure from the Materials Project or the Crystallography Open Database and relaxing it with the learned potential PET-OMat"}, "ground_state": {"method": "r²SCAN", "program": "dft", "energy_above_hull_meV_per_atom": 60}, "notes_on_the_results": {"notes": ["By their coarse meshes of k-points, the list's energies can be several meV off.", "Spins are parallel out to 2.97 Å, and opposed in all of the Co–Co pairs at 5.29 Å and in none at 5.71 Å. The spins form alternating (010) layers, 4.5 Å apart.", "This is the lowest state found from nine collinear starts. The list's distances and energies, per Co, are from rougher runs with fewer k-points, on the structure relaxed from parallel spins. With the two compared states relaxed and with the full k-points, this state lies 23 meV per Co below parallel spins. The list leaves out further states, from +16.1 up.", "This order ends lower than in the list, after a relaxation that shifts atoms by up to 0.05 Å."]}}